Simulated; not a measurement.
{"formula": "MgGa2TeO6", "space_group": "C2/c", "property": "phonon spectrum", "method": {"name": "harmonic phonons by finite displacements in r²SCAN", "program": "The DFT code for the forces and phonopy 4.13 for the interpolation, with our own scripts for the force constants and sums", "known_error": "In our tests of r²SCAN on insulators without moments, the highest optical frequency at Γ, without any longitudinal shift, was typically 1.3% from the measured one (91 crystals) and the entropy at 298 K 1.2% (62), with nine in ten within about 6 and 4%, but one soft polar mode was 30% too low."}, "notes": ["The force constants are from frozen waves at 6 distinct wavevectors, on a superlattice that is at least 11 Å across.", "The LO–TO splitting is from Born charges and ε∞ found by perturbation theory with r²SCAN.", "The optical frequencies at Γ are without the shift of the longitudinal modes.", "The sums over the modes are given whether or not the crystal survives to each temperature, and leave out anharmonicity and thermal expansion.", "An instability between the calculated wavevectors could be missed, as could a weak one to a uniform strain.", "The Debye temperature is that of a Debye spectrum with the same mean frequency, and can lie far from the usual one, which rests on the sound waves.", "The dispersion's lines are in the reciprocal axes of the conventional cell, and run from Γ up to the wave that doubles the primitive cell. A point with * is interpolated, which is least sure for the lowest branches, and can make a real mode imaginary. At ζ = 0 the longitudinal modes have their shift for that direction.", "Wavevectors q are in the reciprocal axes of the conventional cell.", "The values leave out spin–orbit coupling.", "The remaining notes are on the crystal's structure and ground state.", "The gap in r²SCAN is typically 20 to 30% too narrow, by our tests."], "values": {"has_imaginary_modes": false, "highest_frequency_cm-1": 792, "optical_frequencies_at_gamma_cm-1": [76, 102, 110, 113, 132, 139, 140, 166, 171, 178, 191, 193, 203, 208, 214, 216, 226, 229, 234, 251, 263, 276, 278, 308, 317, 334, 334, 340, 361, 379, 382, 385, 390, 397, 414, 422, 438, 452, 467, 473, 490, 498, 510, 541, 559, 591, 599, 610, 633, 671, 698, 700, 711, 717, 724, 771, 778], "highest_longitudinal_frequency_at_gamma_cm-1": 791, "frequencies_at_zone_boundary_cm-1": {"q = (1/2, 1/2, 0)": [51, 74, 79, 83, 100, 114, 120, 137, 137, 154, 162, 169, 183, 188, 195, 201, 203, 204, 225, 234, 238, 245, 258, 259, 276, 288, 298, 315, 330, 336, 339, 363, 378, 384, 392, 393, 416, 422, 427, 444, 454, 465, 482, 493, 498, 536, 538, 559, 594, 606, 647, 656, 692, 701, 710, 713, 718, 723, 778, 779], "q = (1, 0, 0)": [73, 75, 78, 104, 107, 111, 127, 129, 135, 162, 171, 174, 176, 183, 188, 197, 201, 221, 222, 227, 238, 259, 263, 266, 288, 289, 292, 298, 327, 333, 340, 364, 368, 392, 403, 406, 412, 415, 428, 446, 450, 465, 470, 487, 492, 517, 554, 559, 587, 618, 663, 676, 683, 686, 696, 714, 717, 735, 770, 785], "q = (0, 0, 1/2)": [79, 79, 98, 98, 108, 108, 132, 132, 139, 139, 170, 170, 183, 183, 189, 189, 200, 200, 220, 220, 235, 235, 255, 255, 269, 269, 318, 318, 336, 336, 346, 346, 377, 377, 395, 395, 429, 429, 451, 451, 460, 460, 478, 478, 528, 528, 559, 559, 594, 594, 621, 621, 678, 678, 716, 716, 755, 755, 781, 781], "q = (1/2, 1/2, 1/2)": [83, 97, 98, 111, 117, 126, 131, 138, 142, 144, 154, 165, 179, 183, 195, 197, 199, 212, 215, 222, 236, 239, 246, 249, 269, 292, 295, 313, 324, 335, 346, 347, 380, 383, 391, 414, 424, 433, 440, 441, 457, 462, 465, 484, 509, 530, 560, 562, 600, 604, 620, 625, 677, 680, 706, 720, 759, 763, 768, 777], "q = (1, 0, 1/2)": [101, 101, 106, 106, 116, 116, 130, 130, 156, 156, 175, 175, 179, 179, 198, 198, 207, 207, 210, 210, 233, 233, 253, 253, 277, 277, 303, 303, 325, 325, 350, 350, 376, 376, 414, 414, 432, 432, 439, 439, 445, 445, 467, 467, 516, 516, 566, 566, 608, 608, 624, 624, 678, 678, 711, 711, 759, 759, 774, 774]}, "dispersion_cm-1": {"(ζ, 0, 0)": {"ζ = 0": [0, 0, 0, 76, 102, 110, 114, 132, 139, 140, 166, 171, 178, 192, 193, 203, 208, 214, 226, 229, 232, 251, 263, 267, 276, 294, 308, 317, 334, 336, 340, 361, 379, 382, 388, 390, 397, 422, 438, 452, 455, 473, 490, 498, 500, 510, 541, 559, 591, 610, 633, 671, 696, 700, 710, 717, 722, 724, 771, 778], "ζ = 1/2*": [44, 49, 86, 91, 99, 110, 117, 125, 140, 154, 162, 166, 174, 192, 199, 203, 210, 219, 221, 224, 229, 257, 262, 273, 277, 285, 299, 316, 328, 331, 343, 364, 371, 388, 393, 399, 402, 417, 436, 447, 455, 464, 483, 495, 495, 514, 548, 560, 590, 614, 650, 665, 688, 699, 707, 712, 719, 731, 771, 782], "ζ = 1": [73, 75, 78, 104, 107, 111, 127, 129, 135, 162, 171, 174, 176, 183, 188, 197, 201, 221, 222, 227, 238, 259, 263, 266, 288, 289, 292, 298, 327, 333, 340, 364, 368, 392, 403, 406, 412, 415, 428, 446, 450, 465, 470, 487, 492, 517, 554, 559, 587, 618, 663, 676, 683, 686, 696, 714, 717, 735, 770, 785]}, "(0, ζ, 0)": {"ζ = 0": [0, 0, 0, 76, 102, 110, 113, 132, 139, 140, 166, 171, 182, 191, 195, 203, 214, 216, 218, 226, 229, 234, 253, 263, 278, 285, 308, 317, 334, 334, 340, 362, 379, 382, 385, 390, 414, 422, 434, 438, 467, 473, 482, 490, 510, 529, 541, 559, 591, 599, 633, 671, 698, 698, 700, 711, 717, 724, 778, 779], "ζ = 1/2*": [50, 69, 82, 90, 97, 108, 123, 124, 136, 148, 163, 181, 182, 190, 195, 202, 204, 208, 214, 220, 241, 252, 256, 261, 277, 288, 304, 309, 331, 334, 338, 365, 377, 388, 392, 394, 415, 425, 427, 445, 457, 465, 473, 497, 503, 525, 541, 559, 590, 622, 627, 674, 691, 696, 698, 714, 719, 726, 776, 782], "ζ = 1": [73, 75, 78, 104, 107, 111, 127, 129, 135, 162, 171, 174, 176, 183, 188, 197, 201, 221, 222, 227, 238, 259, 263, 266, 288, 289, 292, 298, 327, 333, 340, 364, 368, 392, 403, 406, 412, 415, 428, 446, 450, 465, 470, 487, 492, 517, 554, 559, 587, 618, 663, 676, 683, 686, 696, 714, 717, 735, 770, 785]}, "(0, 0, ζ)": {"ζ = 0": [0, 0, 0, 76, 102, 110, 123, 132, 140, 140, 166, 171, 178, 193, 199, 203, 208, 214, 224, 226, 229, 235, 251, 263, 276, 280, 308, 317, 334, 337, 340, 361, 381, 382, 390, 397, 414, 422, 438, 452, 467, 473, 490, 498, 510, 541, 552, 559, 591, 606, 610, 633, 671, 700, 703, 717, 724, 771, 778, 788], "ζ = 1/4*": [48, 48, 86, 91, 107, 107, 128, 131, 146, 148, 151, 160, 176, 189, 192, 197, 206, 209, 212, 228, 239, 246, 250, 255, 270, 281, 310, 314, 334, 337, 349, 362, 372, 379, 388, 399, 416, 424, 441, 458, 466, 466, 483, 484, 520, 540, 550, 561, 591, 604, 611, 632, 673, 684, 715, 717, 734, 770, 776, 786], "ζ = 1/2": [79, 79, 98, 98, 108, 108, 132, 132, 139, 139, 170, 170, 183, 183, 189, 189, 200, 200, 220, 220, 235, 235, 255, 255, 269, 269, 318, 318, 336, 336, 346, 346, 377, 377, 395, 395, 429, 429, 451, 451, 460, 460, 478, 478, 528, 528, 559, 559, 594, 594, 621, 621, 678, 678, 716, 716, 755, 755, 781, 781]}}, "density_of_states": {"bin_width_cm-1": 40, "percent_of_modes": [0, 2, 7, 8, 9, 9, 7, 5, 6, 6, 6, 7, 4, 3, 3, 4, 3, 5, 3, 4]}, "mean_frequency_cm-1": 370, "mean_frequency_by_element_cm-1": {"Mg": 308, "Ga": 248, "Te": 181, "O": 452}, "debye_temperature_of_the_mean_frequency_K": 709, "widest_gap_cm-1": 19, "branch_groups": [{"branches": 48, "range_cm-1": [0, 568], "kinetic_energy_percent": {"O": 52, "Ga": 23, "Mg": 12, "Te": 12}}, {"branches": 12, "range_cm-1": [587, 792], "kinetic_energy_percent": {"O": 92}}], "zero_point_energy_meV_per_atom": 68.8, "vibrational_free_energy_meV_per_atom": {"50 K": 69, "100 K": 67, "200 K": 59, "298 K": 43, "600 K": -41, "1000 K": -207}, "vibrational_entropy_J_per_K_mol_atoms": {"50 K": 1.1, "100 K": 4.4, "200 K": 12.1, "298 K": 18.8, "600 K": 33.6, "1000 K": 45.7}, "isochoric_heat_capacity_J_per_K_mol_atoms": {"50 K": 2.6, "100 K": 7.5, "200 K": 14.8, "298 K": 18.8, "600 K": 23.0, "1000 K": 24.2}, "isochoric_specific_heat_at_298_K_J_per_g_K": 0.485, "mean_on_site_force_constant_N_per_m": {"Mg": 153, "Ga": 360, "Te": 363, "O": 230}, "rms_displacement_along_one_axis_at_298_K_Å": {"Mg": 0.082, "Ga": 0.073, "Te": 0.068, "O": 0.086}, "rms_displacement_along_one_axis_at_0_K_Å": {"Mg": 0.052, "Ga": 0.037, "Te": 0.032, "O": 0.056}, "rms_displacement_by_axis_at_298_K_Å": {"Mg": {"a": 0.089, "b": 0.079, "c": 0.076}, "Ga": {"a": 0.07, "b": 0.08, "c": 0.068}, "Te": {"a": 0.072, "b": 0.064, "c": 0.069}, "O": {"a": 0.09, "b": 0.087, "c": 0.082}}}, "structure": {"cell": {"a": 10.369, "b": 8.609, "c": 5.509, "beta": 103.03}, "sites": [["Mg", "4e", 0, 0.0926, 0.25], ["Ga", "8f", 0.2126, 0.4009, 0.2628], ["Te", "4e", 0, 0.7174, 0.25], ["O", "8f", 0.0994, 0.1075, 0.6406], ["O", "8f", 0.1173, 0.2358, 0.1021], ["O", "8f", 0.1658, 0.4303, 0.559]], "relaxed_in": "r²SCAN", "starting_structure": "a calculated one from the Alexandria database"}, "ground_state": {"method": "r²SCAN", "program": "dft", "energy_above_hull_meV_per_atom": 57, "magnetic_order": "none"}, "notes_on_the_results": {"notes": ["The zone's boundary is listed only where a wave doubles the cell. The softest mode there has 42% of its kinetic energy on Ga, 28% on Te and 23% on O."]}, "run_times": {"this_property": ["r²SCAN single point, 35 runs (20 atoms, 64 k-points): 19 to 34 s each on 4 vCPUs (AMD EPYC), summing to 17 min.", "r²SCAN single point, 107 runs (40 atoms, 32 k-points): 12 to 26 s each on 16 vCPUs (AMD EPYC), summing to 34 min.", "r²SCAN DFPT permittivity and Born charges with their ground state (20 atoms, 48 k-points, further k-points of its own for the field's response): 21 s on 16 vCPUs (AMD EPYC).", "phonopy, phonon spectrum and thermal properties from given force constants (20 atoms): 6 s on 4 vCPUs (AMD EPYC).", "phonopy, phonon density of states from given force constants (20 atoms): 3 s on 4 vCPUs (AMD EPYC).", "phonopy, phonon dispersion from given force constants (20 atoms): 2 s on 4 vCPUs (AMD EPYC).", "Together these used 10 vCPU-hours."]}}